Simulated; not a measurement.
{"formula": "EuNiF5", "space_group": "C2/c", "property": "band gap and magnetic moments under pressure", "method": {"name": "r²SCAN+U (U = 2.4 eV on Ni), from cells of slightly less and more volume with the shape and atoms relaxed, at 0 K", "program": "dft", "known_error": "In our tests of r²SCAN on nine mostly stiff crystals without moments, the gap's dE/d ln V was on average 1.0 eV from the measured one and its dE/dP 7 meV per GPa, though a soft crystal's error per GPa can be many times that, and those tests say nothing of a magnet's slopes."}, "notes": ["The remaining notes are on the crystal's structure and ground state.", "r²SCAN puts Eu's filled 4f levels too high, which narrows the gap of a compound of divalent Eu or closes it, and its volume can be 5% too small. It also binds trivalent Eu too weakly, by about 0.6 eV for each Eu atom beyond its usual error, in our test against measurement.", "Beside the open 4f shell of trivalent Ce, Eu or Yb, the gap in r²SCAN+U usually opens at the 4f levels, and was 4 to 8 times too narrow in our tests on five oxides.", "r²SCAN+U can choose the wrong magnetic order, or give one to a crystal that really has none."], "caution": "The crystal's structure or ground state is in some doubt; see the notes after the results.", "structure": {"cell": {"a": 9.057, "b": 6.558, "c": 7.679, "beta": 114.91}, "sites": [["Eu", "4e", 0, 0.445, 0.25], ["Ni", "4a", 0, 0, 0], ["F", "4e", 0, 0.0884, 0.25], ["F", "8f", 0.0158, 0.3049, 0.9703], ["F", "8f", 0.2366, 0.0325, 0.6228]], "relaxed_in": "r²SCAN+U (U = 2.4 eV on Ni)", "starting_structure": "a guess, made by putting other elements into another crystal's structure, and relaxing or resizing it with learned potentials"}, "values": {"gap_slope_with_pressure_meV_per_GPa": null, "gap_slope_with_log_volume_eV": null, "least_direct_gap_slope_with_log_volume_eV": null, "log_moment_slope_with_log_volume": null, "hydrostatic_bulk_modulus_GPa": null}, "ground_state": {"method": "r²SCAN+U", "program": "dft", "energy_above_hull_meV_per_atom": 68, "band_gap_eV": 0.7, "magnetic_order": "antiferromagnetic"}, "notes_on_the_results": {"notes": ["Under pressure the structure rearranges, with atoms moving by up to 0.12 Å, so the numbers that follow may be far off, and don't count as results. With 2% less and more volume (steps of 0.02 in ln V), and the shape and atoms relaxed, in the same magnetic order, the pressure changes by +1.28 and −1.71 GPa, which is a bulk modulus of 74.8 GPa. Each 1% of volume changes a by 0.31%, b by 0.41% and c by 0.27%, and the angles too. The r²SCAN+U gap changes by +14 meV when squeezed and by −4 meV when stretched. Those make no single slope. The squeezed side alone gives a dE/d ln V of −0.69 eV and the stretched side −0.21, and neither counts as a result. The least direct gap changes by +12 meV when squeezed and by −4 meV when stretched, so its dE/d ln V is −0.41 eV and its dE/dP is 5.5 meV per GPa. The integral of the spin density's size, which is 1.15 μB per atom, changes by −0.03% when squeezed and by +0.04% when stretched, so d ln m/d ln V is 0.02.", "The remaining notes are on the crystal's structure and ground state.", "Its Eu has a moment of about 6 μB, which marks it as trivalent, or nearly so. The real trivalent ion has no moment in its ground state, since its orbital moment, which is left out here, cancels its spin. r²SCAN+U also puts its one empty majority-spin 4f level at or just above the Fermi level, which closes any real gap or makes it far too narrow.", "In its magnetic order, a distortion strains the crystal by up to 0.6% and shifts atoms by up to 0.08 Å, which is averaged out in the structure that is given."]}, "run_times": {"this_property": ["r²SCAN+U relaxation in a fixed cell, 11 runs (28 atoms, 105 k-points, spin-polarised): from 47 s (2 steps) to 4.8 min (5 steps) on 16 vCPUs, summing to 22 min.", "r²SCAN+U single point with band energies, 3 runs (28 atoms, 105 k-points, spin-polarised): from 28 s (bands at 63 k-points) to 75 s (bands at 78 k-points) on 16 vCPUs, summing to 2.5 min.", "Together these used 6.7 vCPU-hours."]}}